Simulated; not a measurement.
{"formula": "Sc4GaSnN", "space_group": "Cmcm", "property": "relaxed structure and formation energy", "method": {"name": "r²SCAN", "program": "dft", "known_error": "On alloys and other crystals with few anions or none in our tests, it missed measured formation enthalpies by 0.05 eV per atom and volumes by 1.5% on average. Its competing phases and elements may have used any of our builds. Put on one zero, their energies agreed within 0.13 meV per atom in nine of ten, but about one magnetic run in fifty ended in another state."}, "notes": ["A learned potential took the relaxation's first steps, and DFT finished it. No distortion of lower symmetry was looked for, except any that an order of spins or orbitals brings, so the crystal may be unstable against one.", "The values with spin–orbit coupling rest on a further run, with no atom moved. All the others leave it out.", "The hull is built from a list of measured and predicted phases of these elements, in the same method. Most of those were relaxed by a learned potential and then loosely by DFT, which in a few left the potential's cell as it was.", "In our tests the cohesive energies of 22 transition metals missed by 0.4 eV per atom on average, and a compound carries its elements' errors in proportion.", "The states at the Fermi level are averaged over about 0.1 eV.", "A label such as Sc1 counts that element's sites, in the structure's order.", "Our list of phases has no other structure of this formula, so none was compared."], "caution": "Some of these results are doubtful; see the notes after them.", "values": {"formation_energy_eV_per_atom": -1.097, "energy_above_hull_meV_per_atom": 42, "cohesive_energy_eV_per_atom": 4.95, "band_gap_eV": 0.0, "states_at_fermi_level_per_eV_per_atom": 0.1, "unenhanced_sommerfeld_coefficient_mJ_per_K2_per_mol_of_atoms": 0.23, "density_g_per_cm3": 4.63, "volume_Å3_per_atom": 19.6, "magnetic_order": "none", "formation_energy_with_spin_orbit_eV_per_atom": -1.098, "band_gap_with_spin_orbit_eV": 0.0, "states_at_fermi_level_with_spin_orbit_per_eV_per_atom": 0.1, "dimensions_of_bonding": 3, "is_polar": false, "nearest_neighbours_Å": {"Sc–N": 2.16, "Sc–Ga": 2.95, "Sc–Sn": 2.95}, "neighbours": {"Sc1": "1 N at 2.38 Å, 3 Ga (1 at 2.95 and 2 at 3.08 Å), 2 Sn at 3.06 Å and 4 Sc at 3.22 Å", "Sc2": "1 N at 2.30 Å, 3 Sn (1 at 2.95 and 2 at 3.06 Å), 2 Ga at 3.06 Å and 4 Sc at 3.14 Å", "Sc3": "2 N at 2.16 Å (180° apart), 2 Ga at 2.95 Å, 2 Sn at 3.04 Å and 8 Sc (4 at 3.05, 2 at 3.14 and 2 at 3.22 Å)", "Ga": "9 Sc (5 at 2.95, 2 at 3.06 and 2 at 3.08 Å)", "Sn": "9 Sc (1 at 2.95, 4 at 3.04 and 4 at 3.06 Å)", "N": "6 Sc (4 at 2.16, 1 at 2.30 and 1 at 2.38 Å) [NSc₆ octahedron, uneven bonds]"}, "lowest_mixture_of_other_formulas": [{"formula": "Sc5Sn3", "space_group": "P6_3/mcm", "share_of_atoms": 0.381, "formation_energy_eV_per_atom": -0.753, "structure_is_from": "the Materials Project"}, {"formula": "Sc3GaN", "space_group": "Pm-3m", "share_of_atoms": 0.238, "formation_energy_eV_per_atom": -1.288, "structure_is_by_analogy": true}, {"formula": "ScGa", "space_group": "Cmcm", "share_of_atoms": 0.191, "formation_energy_eV_per_atom": -0.683, "structure_is_from": "the Materials Project"}, {"formula": "ScN", "space_group": "Fm-3m", "share_of_atoms": 0.191, "formation_energy_eV_per_atom": -2.18, "structure_is_from": "the Materials Project"}], "energy_above_that_mixture_meV_per_atom": 42}, "structure": {"cell": {"a": 6.102, "b": 14.727, "c": 6.107}, "sites": [["Sc", "4c", 0, 0.0873, 0.25], ["Sc", "4c", 0, 0.405, 0.25], ["Sc", "8d", 0.25, 0.25, 0], ["Ga", "4c", 0, 0.8868, 0.25], ["Sn", "4c", 0, 0.6049, 0.25], ["N", "4c", 0, 0.2488, 0.25]], "relaxed_in": "r²SCAN", "before_relaxation": {"source": "a calculated one from the Alexandria database", "space_group": "Cmcm", "cell": {"a": 6.132, "b": 14.774, "c": 6.137}, "sites": [["Sc", "4c", 0, 0.088, 0.25], ["Sc", "4c", 0, 0.4046, 0.25], ["Sc", "8d", 0.25, 0.25, 0], ["Ga", "4c", 0, 0.887, 0.25], ["Sn", "4c", 0, 0.6046, 0.25], ["N", "4c", 0, 0.2486, 0.25]]}}, "notes_on_the_results": {"notes": ["The formation energy is relative to hcp Sc (ferromagnetic in r²SCAN, unlike the real metal; the moments lower that metal by about 40 meV per Sc atom), α-Ga, grey Sn and N₂ molecules.", "No lower state came from starting with parallel spins.", "It has no gap, as the valence and conduction bands overlap, by at least 0.26 eV.", "With spin–orbit coupling it has no gap, as the valence and conduction bands overlap by at least 0.26 eV. Without it there is none, as they overlap by at least 0.26 eV. The two overlaps come from different k-points, so a change in them needn't all be the coupling's.", "Its bands, in r²SCAN, touch or overlap only slightly, and that functional can close a real gap."]}, "run_times": {"relaxation_and_ground_state": ["The learned potential PET-MAD, first guess at the structure, which DFT may not use (14 atoms): 13 s on 4 vCPUs (AMD EPYC).", "r²SCAN single point, 4 runs (14 atoms): from 13 s (120 k-points, light settings) to 26 s (120 k-points, spin-polarised, light settings) on 4 vCPUs (AMD EPYC), summing to 78 s.", "r²SCAN single point (14 atoms, 320 k-points): 14 s on 16 vCPUs (AMD EPYC).", "r²SCAN relaxation (14 atoms, 144 k-points, 5 steps): 14 s on 16 vCPUs (AMD EPYC).", "r²SCAN single point with band energies, 3 runs (14 atoms, 160 k-points): from 12 s (bands at 38 k-points) to 41 s (bands at 483 k-points) on 16 vCPUs (AMD EPYC), summing to 72 s.", "r²SCAN single point with band energies (14 atoms, 160 k-points, bands at 10 k-points): 23 s on 4 vCPUs (AMD EPYC).", "r²SCAN single point with density of states (14 atoms, 72 k-points, 576-point k-mesh for the density of states): 16 s on 16 vCPUs (AMD EPYC).", "r²SCAN+SOC single point with density of states (14 atoms, 72 k-points, 576-point k-mesh for the density of states): 33 s on 16 vCPUs (AMD EPYC).", "r²SCAN+SOC single point with band energies (14 atoms, 72 k-points, bands at 14 k-points): 14 s on 16 vCPUs (AMD EPYC).", "Together these used 51 vCPU-minutes."]}}